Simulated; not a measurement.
{"material": "amorphous SiO₂/largely crystalline HfO₂ with an oxide layer of 50% Dy and 50% Ra, at 3.6×10¹⁴ cations/cm²", "family": "thinner and thicker dipole layers between amorphous silica and largely crystalline hafnia", "design": {"dopant": "Ra", "codopant": "Dy", "share": 50, "cations": 4}, "added_cations_1e14_per_cm2": {"Dy": 1.81, "Ra": 1.81}, "method": "Learned potentials made this structure. NEP89 quenched the two films, and PET-MAD relaxed them, and then, with every mass set to 25 u, melted the middle of the stack at 5000 K, held it at 3200 K for 4.5 ps, cooled it to 1400 K in 9 ps and then to 100 K, and relaxed it. r²SCAN in our DFT code at 500 eV (PAW, Γ point, dipole correction) then relaxed it for up to 12 steps, towards 0.12 eV/Å. Atoms tagged 0 stayed where the potentials put them, and those tagged 2 moved as one body. The undoped stacks' and crystalline oxides' values were calculated beforehand in our DFT code, with the same PAW files. A threshold shift is the vacuum step of a blank, which is the same stack with a layer of HfO₂, less this stack's. The learned potential is poor for open 4f shells, so it melted Y in place of Dy, and only the DFT relaxation tells the two apart. There Dy is trivalent, with its 4f electrons held in the core, so their levels are left out of the gap. The blank's layer has as many cations as this one. What HSE06 adds to the blank is taken from a blank with eight. No cell was tested for whether bonds still join the silica to the hafnia.", "check_against_measurements": "At this dose the method failed its check. With La, Al and Y, mean shifts from the blank were 0.165 V off, where predicting no shift gives 0.166, though the three came out in the measured order. From the stack with no layer, which wasn't the check's zero, they were 0.05 V off. The measured values were interpolated or scaled from other doses, and the other elements and quantities are unchecked at this one. Measured with Dy alone, in other stacks: about −0.25 V from a 1 nm cap, of which an unknown share reached the interface (Van Elshocht et al., Journal of Vacuum Science and Technology B 27, 209, 2009). No measured shift was compared for Ra.", "limits": "There is no silicon channel, gate metal or fixed charge, and the layer was put at the interface by hand. The potentials have no explicit long-range electrostatics. PET-MAD's energies favour large dipoles more than r²SCAN's do, so it probably exaggerates differences between layers. The slab's free faces can set its gap. The melt's height is fixed by an assumed volume for each oxide, which the added thickness mostly repeats.", "note": "This is one small glass. Its step scatters from glass to glass by 0.6 to 1.2 V, depending on the layer, so only the mean of many is a prediction. A state's shares are as our DFT code divides it among the atoms, and another division would give other shares.", "caution": "Some of these results are doubtful; see the notes after them.", "zero_of_the_shifts": "The blank only adds HfO₂ to HfO₂, which should shift nothing, yet its vacuum step lies 0.21 ± 0.05 V from that of the stack with no layer, for an unknown cause. So the zero of these shifts is unsure by about that much, and those from the blank were mostly more negative than the measured ones.", "threshold_shift_of_all_cells_V": {"mean": -0.518, "standard_error": 0.079, "cells": 128, "mean_from_the_stack_with_no_layer": -0.305}, "r2SCAN": {"vacuum_step_hafnia_less_silica_eV": -0.411, "slab_gap_eV": 3.915, "highest_filled_state_shares": {"O": 0.96, "Si": 0.0, "Hf": 0.04, "Dy": 0.0, "Ra": 0.0}, "lowest_empty_state_shares": {"O": 0.58, "Si": 0.13, "Hf": 0.26, "Dy": 0.01, "Ra": 0.01}, "threshold_shift_V": -0.266, "largest_force_left_eV_per_angstrom": 0.094, "dopants": {"Dy": {"effective_coordination_number": 4.67, "oxygen_bond_angstrom": 2.191, "share_of_its_oxygens_on_Si": 0.56, "share_of_its_oxygens_on_Hf": 0.56}, "Ra": {"effective_coordination_number": 6.4, "oxygen_bond_angstrom": 2.832, "share_of_its_oxygens_on_Si": 0.25, "share_of_its_oxygens_on_Hf": 0.83}}, "Si_O_Si_bridges": 44, "oxygens_on_one_Si": 8, "O_O_bonds": 0}, "structure_from_the_learned_potentials": {"cell_angstrom": [10.5, 10.5, 28.0], "elements": "O Si O Si O O O O O O Si O Si O O O O Si O Si O O O Si O O Si O O O O Si Si Si O O Si O Si O O O O O O O Si Si Si O Si O Si Si O Si O O O O Si O Si Si O O O O O O Si O O Hf O O O O O O O Hf O O Hf O O Hf Hf Hf Hf O O O O O Hf O O O O O Hf O Hf Hf Hf O Hf O Hf Hf O O O Hf O Hf Hf O O O O Hf O O O O O O Hf O O Hf O O Hf O O Hf Hf O O O O O Dy O Dy O O Ra Ra", "tags": "100011000101101101011011100110011111000111001110001001111000010000000100112112122211122211122211212112212121122112112112212212222112221121122211111111111", "positions_angstrom": [[1.475, 3.48, 10.15], [8.499, 0.38, 6.478], [6.005, 5.307, 8.07], [9.253, 5.872, 7.013], [4.763, 2.232, 11.374], [6.984, 3.694, 9.969], [2.183, 1.842, 8.259], [8.112, 10.235, 7.921], [0.698, 2.908, 6.338], [6.189, 8.987, 9.535], [9.8, 2.844, 7.186], [10.02, 5.762, 10.555], [1.067, 2.011, 9.427], [5.594, 0.103, 7.452], [3.193, 4.138, 12.226], [6.824, 1.499, 12.696], [1.512, 9.627, 7.927], [5.659, 8.788, 11.069], [10.091, 1.973, 8.522], [8.959, 6.857, 9.894], [4.428, 4.258, 9.872], [7.318, 10.379, 5.466], [6.647, 0.962, 9.892], [4.601, 3.812, 11.431], [5.112, 10.23, 11.584], [7.854, 5.862, 6.181], [1.434, 7.113, 6.164], [10.196, 10.371, 12.483], [2.989, 8.395, 9.789], [1.994, 0.681, 5.898], [9.397, 4.352, 7.552], [2.502, 9.85, 14.501], [1.2, 10.344, 11.924], [1.831, 4.564, 11.318], [9.826, 6.571, 13.139], [4.401, 7.749, 11.645], [5.011, 2.874, 6.263], [5.503, 6.865, 5.963], [4.252, 7.87, 5.971], [7.522, 6.201, 10.464], [3.918, 9.155, 14.409], [1.247, 0.847, 10.598], [9.069, 6.907, 8.277], [4.816, 9.271, 5.255], [9.218, 8.266, 10.547], [2.225, 6.16, 11.088], [7.246, 4.77, 11.177], [2.5, 8.381, 8.319], [2.096, 2.129, 6.654], [8.59, 2.023, 6.456], [2.787, 7.692, 11.198], [5.71, 4.23, 5.682], [5.738, 3.947, 8.946], [9.844, 5.335, 12.129], [8.477, 4.419, 12.182], [5.947, 1.122, 11.388], [0.634, 4.374, 12.408], [1.685, 7.072, 7.783], [0.053, 6.23, 6.045], [9.991, 10.393, 6.172], [1.025, 9.971, 6.397], [5.848, 4.671, 12.047], [6.66, 10.376, 8.634], [6.28, 5.552, 6.469], [3.852, 8.416, 7.438], [5.303, 1.534, 5.381], [3.381, 3.003, 6.229], [5.571, 2.79, 7.808], [1.128, 8.597, 5.569], [2.126, 0.346, 13.207], [5.718, 0.02, 5.829], [2.946, 6.941, 5.478], [7.127, 10.324, 14.892], [8.006, 9.099, 16.262], [6.41, 9.22, 20.925], [4.594, 2.823, 14.688], [9.395, 10.487, 16.779], [6.407, 3.973, 20.927], [1.045, 5.232, 18.985], [8.16, 3.647, 22.737], [8.159, 8.899, 22.738], [4.657, 5.088, 21.22], [6.412, 9.589, 17.438], [7.93, 2.209, 18.345], [9.857, 6.402, 18.501], [9.908, 9.221, 20.922], [1.166, 1.205, 22.685], [8.158, 10.336, 21.212], [0.286, 7.12, 15.226], [3.582, 2.002, 16.285], [6.47, 1.733, 14.742], [9.911, 1.247, 20.731], [4.66, 1.205, 22.684], [2.906, 3.974, 20.927], [2.81, 2.645, 17.957], [8.059, 10.306, 19.176], [4.66, 10.335, 21.213], [8.224, 7.723, 18.131], [1.157, 3.645, 22.745], [9.098, 8.203, 14.857], [0.92, 10.431, 19.052], [6.409, 6.498, 20.735], [2.908, 7.751, 22.317], [3.411, 5.046, 16.637], [2.908, 2.498, 22.312], [3.168, 4.68, 14.632], [9.909, 2.501, 22.313], [1.712, 5.934, 14.517], [9.802, 0.923, 18.517], [1.154, 8.898, 22.739], [1.158, 5.086, 21.22], [8.366, 3.842, 17.29], [8.443, 5.03, 18.976], [2.911, 1.251, 20.725], [7.982, 2.748, 15.414], [1.487, 3.99, 17.46], [4.654, 3.645, 22.741], [5.344, 5.991, 16.581], [6.482, 8.262, 18.945], [9.912, 3.97, 20.926], [8.152, 1.208, 22.682], [2.571, 0.355, 15.814], [1.165, 6.458, 22.689], [1.157, 10.337, 21.212], [6.505, 7.488, 15.804], [2.913, 6.501, 20.733], [2.907, 9.226, 20.93], [9.908, 6.497, 20.735], [8.16, 6.457, 22.69], [9.942, 5.192, 16.708], [6.38, 0.866, 18.503], [6.407, 1.248, 20.726], [4.66, 8.895, 22.738], [6.41, 7.749, 22.317], [0.461, 7.522, 17.18], [10.412, 2.671, 17.565], [9.909, 7.753, 22.314], [5.518, 1.513, 16.745], [5.076, 7.103, 18.251], [6.407, 2.5, 22.31], [8.161, 5.087, 21.217], [4.659, 6.454, 22.694], [1.963, 3.191, 15.477], [4.868, 10.158, 19.185], [4.728, 5.95, 14.562], [6.571, 4.588, 16.93], [5.494, 7.909, 13.961], [1.312, 8.797, 14.8], [8.939, 8.62, 12.618], [1.731, 8.751, 11.856], [6.779, 8.359, 12.177], [2.678, 8.854, 18.033], [10.261, 1.64, 14.648]]}, "structure_after_r2SCAN": {"cell_angstrom": [10.5, 10.5, 28.0], "elements": "O Si O Si O O O O O O Si O Si O O O O Si O Si O O O Si O O Si O O O O Si Si Si O O Si O Si O O O O O O O Si Si Si O Si O Si Si O Si O O O O Si O Si Si O O O O O O Si O O Hf O O O O O O O Hf O O Hf O O Hf Hf Hf Hf O O O O O Hf O O O O O Hf O Hf Hf Hf O Hf O Hf Hf O O O Hf O Hf Hf O O O O Hf O O O O O O Hf O O Hf O O Hf O O Hf Hf O O O O O Dy O Dy O O Ra Ra", "tags": "100011000101101101011011100110011111000111001110001001111000010000000100112112122211122211122211212112212121122112112112212212222112221121122211111111111", "positions_angstrom": [[1.43, 3.531, 10.094], [8.499, 0.38, 6.478], [6.005, 5.307, 8.07], [9.253, 5.872, 7.013], [4.642, 2.231, 11.258], [6.974, 3.692, 9.967], [2.183, 1.842, 8.259], [8.112, 10.235, 7.921], [0.698, 2.908, 6.338], [6.146, 8.995, 9.498], [9.8, 2.844, 7.186], [9.967, 5.764, 10.514], [1.057, 2.042, 9.41], [5.594, 0.103, 7.452], [3.129, 4.19, 12.148], [6.731, 1.611, 12.587], [1.512, 9.627, 7.927], [5.6, 8.8, 11.031], [10.091, 1.973, 8.522], [8.905, 6.865, 9.886], [4.41, 4.291, 9.824], [7.318, 10.379, 5.466], [6.616, 0.976, 9.856], [4.532, 3.816, 11.382], [5.065, 10.249, 11.55], [7.854, 5.862, 6.181], [1.434, 7.113, 6.164], [10.118, 10.457, 12.382], [2.993, 8.417, 9.781], [1.994, 0.681, 5.898], [9.397, 4.352, 7.552], [2.351, 10.009, 14.463], [1.13, 10.392, 11.867], [1.767, 4.619, 11.266], [9.741, 6.635, 13.058], [4.335, 7.808, 11.66], [5.011, 2.874, 6.263], [5.503, 6.865, 5.963], [4.252, 7.87, 5.971], [7.471, 6.204, 10.453], [3.824, 9.428, 14.501], [1.235, 0.882, 10.546], [9.069, 6.907, 8.277], [4.816, 9.271, 5.255], [9.164, 8.286, 10.497], [2.152, 6.217, 11.048], [7.192, 4.776, 11.182], [2.5, 8.381, 8.319], [2.096, 2.129, 6.654], [8.59, 2.023, 6.456], [2.734, 7.74, 11.197], [5.71, 4.23, 5.682], [5.738, 3.947, 8.946], [9.785, 5.371, 12.095], [8.429, 4.447, 12.176], [5.86, 1.157, 11.319], [0.58, 4.413, 12.362], [1.685, 7.072, 7.783], [0.053, 6.23, 6.045], [9.991, 10.393, 6.172], [1.025, 9.971, 6.397], [5.783, 4.649, 12.019], [6.66, 10.376, 8.634], [6.28, 5.552, 6.469], [3.852, 8.416, 7.438], [5.303, 1.534, 5.381], [3.381, 3.003, 6.229], [5.571, 2.79, 7.808], [1.128, 8.597, 5.569], [2.048, 0.448, 13.114], [5.718, 0.02, 5.829], [2.946, 6.941, 5.478], [6.94, 10.333, 14.68], [7.968, 9.251, 16.156], [6.257, 9.427, 20.696], [4.495, 2.989, 14.495], [9.279, 10.716, 16.555], [6.254, 4.18, 20.697], [0.886, 5.416, 18.772], [8.007, 3.854, 22.508], [8.007, 9.106, 22.508], [4.505, 5.295, 20.99], [6.334, 9.822, 17.219], [7.793, 2.423, 18.127], [9.704, 6.6, 18.313], [9.755, 9.429, 20.692], [1.013, 1.412, 22.455], [8.005, 10.543, 20.982], [0.164, 7.203, 15.123], [3.418, 2.187, 16.082], [6.34, 1.818, 14.62], [9.759, 1.454, 20.501], [4.507, 1.412, 22.455], [2.753, 4.182, 20.698], [2.709, 2.868, 17.766], [7.937, 10.534, 18.953], [4.507, 10.542, 20.983], [8.093, 7.951, 17.985], [1.004, 3.852, 22.515], [9.004, 8.301, 14.746], [0.769, 10.642, 18.839], [6.256, 6.705, 20.506], [2.755, 7.958, 22.087], [3.348, 5.233, 16.471], [2.755, 2.705, 22.082], [3.146, 4.913, 14.474], [9.756, 2.708, 22.083], [1.648, 6.11, 14.356], [9.68, 1.138, 18.295], [1.001, 9.105, 22.509], [1.006, 5.293, 20.99], [8.257, 4.019, 17.04], [8.305, 5.208, 18.727], [2.758, 1.458, 20.495], [7.857, 2.824, 15.246], [1.384, 4.188, 17.257], [4.502, 3.852, 22.511], [5.256, 6.18, 16.41], [6.282, 8.5, 18.728], [9.759, 4.177, 20.696], [7.999, 1.415, 22.452], [2.286, 0.595, 15.706], [1.012, 6.665, 22.459], [1.004, 10.545, 20.982], [6.475, 7.652, 15.738], [2.76, 6.708, 20.503], [2.754, 9.433, 20.7], [9.755, 6.704, 20.505], [8.008, 6.664, 22.461], [9.82, 5.428, 16.434], [6.261, 1.079, 18.294], [6.254, 1.455, 20.496], [4.507, 9.102, 22.508], [6.257, 7.956, 22.087], [0.328, 7.712, 17.048], [10.293, 2.89, 17.332], [9.756, 7.96, 22.084], [5.352, 1.662, 16.541], [4.908, 7.306, 18.053], [6.254, 2.707, 22.08], [8.008, 5.294, 20.988], [4.506, 6.662, 22.465], [1.888, 3.426, 15.298], [4.775, 10.29, 18.96], [4.629, 6.278, 14.426], [6.461, 4.739, 16.683], [5.496, 8.328, 13.98], [1.209, 8.905, 14.686], [8.873, 8.714, 12.556], [1.652, 8.803, 11.793], [6.741, 8.394, 12.106], [2.546, 8.989, 17.872], [10.24, 1.839, 14.488]]}, "notes_on_the_results": {"known_limit": "Where our DFT code holds a lanthanide's 4f shell in the core, it uses pslibrary's PAW files with an added f projector. That projector was set by agreement with VASP, so a repeat in VASP isn't wholly independent. "}, "run_times": ["melt and quench of 2 cells with the learned potential PET-MAD, 64 runs (153 atoms): 2,595 to 5,361 s each on 4 vCPUs (AMD EPYC, Intel Xeon).", "r²SCAN relaxation in our DFT code, 128 runs (153 atoms): 208 to 2,687 s each on 16 vCPUs (AMD EPYC, Intel Xeon).", "HSE06 single point in our DFT code, 4 runs (153 atoms): 413 to 945 s each on 16 vCPUs (AMD EPYC, Intel Xeon)."]}